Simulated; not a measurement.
{"fragment": "Al(CH3CH(CH2)CH3)2Cl", "formula": "AlC8H18Cl", "abbreviations": {"CH3CH(CH2)CH3": "isobutyl, C4H9"}, "face": "θ-CuAl₂(101)", "about": "Part of a network of reactions for the thermal atomic layer deposition of CuAl2 on itself. The slab was cut from the crystal at rev-vdW-DF2's lattice (a = 6.044, c = 4.870 Å), and is 6.3 Å thick, with its lowest 42% of atoms held and Al and Cu outermost. In rev-vdW-DF2 its surface energy is 20% above that of the lowest face that was tried, (001), at chemical potentials midway between those of the film's equilibria with its two neighbouring solids. In rev-vdW-DF2's tests of this slab with Cl, CO and an adatom, a finer k-mesh than the energies' moved an energy of adsorption by up to 0.03 eV (2.5%), a wider cell (where the site was the same) by 0.01 eV (1.1%), and more held layers by 0.11 eV (10.4%), where the percentages are of those energies' mean size. By rev-vdW-DF2's static energies this ending would take up more Al even at the film's Al-poor limit, so a lone fragment here binds to a face that would probably be partly covered. The film is taken to be this form of the crystal, though it may grow in another, or be amorphous.", "method": "Plane-wave PAW DFT. rev-vdW-DF2 made the structures and vibrations, from starts that learned potentials proposed, and r²SCAN+rVV10, optB88-vdW and RPBE are single points on those structures. optB88-vdW is close kin to rev-vdW-DF2, so their agreement shows little, and RPBE has no dispersion, so it binds large fragments too weakly. A star marks what is adsorbed. Each fragment is alone in its cell on a clean face, where a film that grows is crowded and rough. Energies are electronic, with no zero-point energy unless they say so. The slab is Al64Cu32, with its lowest 40 atoms held, in a cell of 1.88 nm² by 25 Å, with a dipole correction. Its k-mesh is 2×2 shifted for structures and 2×2 shifted for energies, which are extrapolated from a Gaussian smearing of 0.2 eV. Each energy had a search for lower electronic states. rev-vdW-DF2's also tested for a magnet, and the other methods have spin only where it found one. Free molecules and solids were relaxed in rev-vdW-DF2 too, in cells and meshes of their own, and each method has one cutoff for them and the slab. Atoms count as bonded within 1.22 times the sum of their covalent radii plus 0.1 Å, and hollows of different stacking aren't told apart. Wavenumbers are with the slab held still, so by the reduced mass the stretch of a bond to one of its atoms is too low, by up to about half where that atom is much the lighter.", "search": "The learned potential PET-MAD relaxed 112 starts, which were made by docking it at random sites. It then tried 96 changes to the lowest. Another learned potential relaxed 144 more starts. DFT relaxed 4 of the proposed structures.", "known_errors": ["Against 9 binding energies of H, O and small molecules on Ru, Rh and Ir, derived from measurements, the mean absolute error was 0.33 eV (29% of the mean size) in rev-vdW-DF2, 0.49 (43%) in r²SCAN+rVV10, 0.33 (29%) in optB88-vdW and 0.29 (25%) in RPBE. In rev-vdW-DF2, all of them were too strong. RPBE's error is mostly that of NH₃ and two alkanes, which it binds too weakly or not at all. In rev-vdW-DF2, 7 differences between them of over 0.2 eV (0.61 on average) were 25% off, and 100% had the right sign. So rev-vdW-DF2 missed our pass mark (0.2 eV and 25%, with differences under 50% off and 85% right in sign). Trends between faces are barely tested. No measured case had a halogen, a precursor or a large ligand, or was on Mo or a compound.", "In all 26 whole reactions that were checked against tabulated enthalpies (of metal halides, carbonyls and RuO₄), all four methods put the way from the gaseous precursor to the film too far uphill, by a mean 1.6 to 1.9 eV a molecule (47% to 57% of the mean size). Their spread doesn't show this error, and how it's shared among the steps is unknown.", "A random 75 early fragments were searched again, about three times as hard and from another seed. In rev-vdW-DF2 that found a state over 0.1 eV lower (3% of a mean formation energy) in 6 of them, by at most 0.8 eV. The larger ones among them had had about 50 to 65 starts on PET-MAD, where later ones have 112."], "first_starts_that_became_something_else_on_PET-MAD": {"Al(CH3CH(CH2)CH3)Cl* + CH3CH(CH2)CH3*": 8, "Al(CH3CH(CH2)CH3)* + CH3CH(CH2)CH3* + Cl*": 1}, "adsorption_energy_eV": {"reaction": "Al(CH3CH(CH2)CH3)2Cl(g) → Al(CH3CH(CH2)CH3)2Cl*", "rev-vdW-DF2": -1.54, "r²SCAN+rVV10": -1.74, "optB88-vdW": -1.66, "RPBE": -0.22, "range": "1.52 eV, 118% of their mean size (0.20 eV without RPBE)", "signs": "agree"}, "formation_energy_eV": {"reaction": "Al(solid) + 8 CH4(g) + HCl(g) → Al(CH3CH(CH2)CH3)2Cl* + 7.5 H2(g)", "rev-vdW-DF2": 2.46, "r²SCAN+rVV10": 2.88, "optB88-vdW": 2.11, "RPBE": 5.03, "range": "2.92 eV, 94% of their mean size (0.77 eV without RPBE)", "signs": "agree"}, "desorption": {"about": "Whole, by detailed balance with an ideal gas, assuming that every collision sticks with no barrier, on 15 sites a nm². It may react sooner. The adsorbate's atoms vibrate harmonically on a rigid slab, with imaginary modes and those under 50 cm⁻¹ raised to that, which understates the entropy of what is loosely bound.", "°C": [200, 300, 400], "rev-vdW-DF2_zero_point_change_on_adsorbing_eV": -0.01, "free_energy_of_adsorption_at_10_Pa_eV": {"rev-vdW-DF2": [-0.13, 0.15, 0.44], "r²SCAN+rVV10": [-0.33, -0.04, 0.24], "optB88-vdW": [-0.25, 0.03, 0.32]}, "log10_rate_constant_per_s": {"rev-vdW-DF2": [2.4, 5.1, 7.0], "r²SCAN+rVV10": [0.3, 3.4, 5.5], "optB88-vdW": [1.1, 4.0, 6.1], "range": [2.1, 1.7, 1.5]}, "unbound_at_this_structure_or_too_weakly_bound_for_a_rate_in": ["RPBE"]}, "in_rev-vdW-DF2": {"bonded": "Al to 1 Al and 1 Cu; Cl to 1 Al", "bonds_to_the_slab_Å": {"Al1–Cu(s)": [2.5], "Al1–Al(s)": [3.11], "Cl28–Al(s)": [2.27]}, "own_bonds_Å": {"Al1–C2": 1.99, "C2–C5": 1.54, "C5–C7": 1.53, "C5–C11": 1.53, "Al1–C15": 2.0, "C15–C18": 1.54, "C18–C20": 1.53, "C18–C24": 1.53, "Al1–Cl28": 2.52}, "bader_charge_e": -0.29, "bader_charges_e": {"Al1": 2.08, "C2": -0.66, "C5": 0.08, "C7": 0.02, "C11": 0.02, "C15": -0.68, "C18": 0.09, "C20": 0.02, "C24": 0.02, "Cl28": -0.86}, "work_function_eV": {"clean": 4.58, "with_it": 4.56}, "d_band_centre_of_the_bonded_atoms_when_clean_eV": -3.3, "largest_move_of_a_slab_atom_Å": 0.17, "wavenumbers_cm-1": "25 28 31 39 48 70 76 81 89 108 123 149 161 190 211 233 240 264 266 273 304 343 371 385 410 415 574 602 654 672 799 808 890 897 928 930 936 936 984 995 1040 1048 1139 1142 1150 1155 1182 1183 1288 1296 1298 1299 1344 1345 1362 1363 1379 1383 1422 1430 1434 1435 1445 1446 1448 1452 2792 2855 2862 2875 2895 2906 2914 2915 2924 2929 2964 2979 2981 2983 2988 2989 2990 3000", "poses_and_their_eV_above_it_on_the_structures_mesh": [["Al to 1 Al and 1 Cu; Cl to 1 Al", 0.0], ["Al to 1 Al and 1 Cu; Cl to 1 Al", 0.02], ["Al to 1 Al and 1 Cu; Cl to 1 Al", 0.07]], "structure_Å": "Al1 0.00 0.00 2.12; C2 -1.73 -0.13 3.09; H3 -1.49 -0.28 4.17; H4 -2.22 -1.07 2.77; C5 -2.70 1.05 2.95; H6 -2.89 1.20 1.86; C7 -4.05 0.76 3.62; H8 -4.76 1.59 3.47; H9 -4.50 -0.16 3.21; H10 -3.91 0.62 4.70; C11 -2.10 2.35 3.49; H12 -1.87 2.25 4.57; H13 -2.79 3.19 3.37; H14 -1.15 2.61 2.98; C15 1.63 0.90 2.82; H16 1.25 1.66 3.54; H17 2.10 1.49 2.01; C18 2.72 0.07 3.52; H19 3.03 -0.75 2.83; C20 2.20 -0.57 4.81; H21 1.89 0.22 5.52; H22 2.97 -1.18 5.29; H23 1.32 -1.21 4.63; C24 3.97 0.91 3.81; H25 3.72 1.74 4.49; H26 4.76 0.31 4.28; H27 4.38 1.35 2.88; Cl28 0.60 -2.45 2.12; Cu(s) -0.42 0.15 -0.34; Al(s) 0.11 -2.20 -0.08"}, "run_times": ["a search for a fragment's poses with the learned potential PET-MAD (124 atoms): 1,495 s on 16 vCPUs (Intel Xeon).", "relaxations with a learned potential, and not DFT (124 atoms): 35 s on one shared H100.", "rev-vdW-DF2 relaxation of a slab, 5 runs (96 to 124 atoms): 142 to 1,201 s each on 16 vCPUs (AMD EPYC, Intel Xeon).", "rev-vdW-DF2 single point on a slab, with a search for lower electronic states, 3 runs (96 to 124 atoms): 40 to 200 s each on 16 vCPUs (Intel Xeon).", "r²SCAN+rVV10 single point on a slab, with a search for lower electronic states, 2 runs (96 to 124 atoms): 136 to 237 s each on 16 vCPUs (Intel Xeon).", "optB88-vdW single point on a slab, with a search for lower electronic states, 2 runs (96 to 124 atoms): 31 to 73 s each on 16 vCPUs (AMD EPYC).", "RPBE single point on a slab, with a search for lower electronic states, 2 runs (96 to 124 atoms): 27 to 72 s each on 16 vCPUs (AMD EPYC, Intel Xeon).", "rev-vdW-DF2 force constants of an adsorbate by finite differences in the DFT code, 5 runs (124 atoms): 802 to 1,445 s each on 16 vCPUs (AMD EPYC, Intel Xeon)."]}